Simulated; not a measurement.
{"series": "Guests making the same hops into vacancies of amorphous Ni₅₀Zr₅₀, in which only the guest changes", "guest": "In", "host": "amorphous Ni₅₀Zr₅₀", "what": "One In atom on a site of Ni or Zr, hopping into a vacancy of that site's element beside it. A real glass needn't diffuse by vacancies, which can close up, above all when it's warm.", "method": "Plane-wave PAW DFT in our DFT code, in neutral cells at the host's own lattice, with a Gaussian smearing of 0.1 eV and no vibrational terms. r²SCAN relaxed the atoms to about 0.025 eV/Å, and ran climbing-image elastic bands to 0.06, at the one k-point (¼, ¼, ¼) and without the program's default test that a top has only one unstable direction. Its energies are single points with a search for lower electronic states, on a shifted 2×2×2 mesh, with a smooth cutoff centred on 510 eV, and are extrapolated to no smearing. PBEsol and RPBE have the same structures, scaled to the host's volume in that functional, with no relaxation or search of their own, so a very low barrier can come out negative. They start from r²SCAN's state, or for a foreign guest from V to Ni afresh, with a moment on it.", "search": "The learned potential PET-MAD-S 1.6 tried 96 random vacancies, each with up to three of its nearest like atoms. 54 stayed open at both ends of a hop with a barrier, and each took its easiest such hop. r²SCAN ran 12 of them for the host's own atom, and these are among those that it confirmed. So they aren't a fair sample of all its sites, and probably favour that atom over a guest. A guest starts from that atom's band. The potential also relaxed three bowed paths for it, and r²SCAN ran the lowest that went another way, if that was about as low. Other neighbours' hops, and the vacancy's way back round the guest, weren't tried.", "definitions": "The substitution energy is that of exchanging a host atom for the guest, with both elements as reservoirs. It and the binding count from any lower state to which the host relaxed once its atom was put back (host_settled_by_eV). A vacancy's formation energy is against its own element too. The binding is positive where the guest makes the vacancy cheaper to form. The barrier is the path's top over its start. The activation over the host's own atom is the guest's barrier, less that atom's on the same hop and less the binding. An element's reference is its crystal, relaxed in each functional: body-centred tetragonal In; face-centred cubic Ni (μB an atom: 0.7 in r²SCAN, 0.6 in PBEsol, 0.7 in RPBE); hexagonal close-packed Zr. A rate is (kT/h) exp(−barrier/kT), with that prefactor assumed, for a guest that is already at the start. It ignores the hop back, and so is no rate of diffusion. Neighbours lie within 0.45 Å of the sum of the two covalent radii. Charges and volumes are Bader's, and are null where the program warned of unstable basins at or beside the guest, and for Be, whose charges proved erratic. Moments are Hirshfeld's, and in a host that is otherwise no magnet a small one on the cell alone may be an artefact. atoms_near lists those within 3.6 Å of the guest, by their x, y and z from it in Å. band is at the one k-point, and gives each image's distance of the guest from its start in Å, and its energy in eV. Of the other bands, an unfinished one was usually stopped as too high, so its top is no saddle, and one to no well ends under 0.05 eV below its top. band's_warnings are the program's own codes. estimated_change_at_a_relaxed_volume_eV comes from the pressures and the bulk modulus, and isn't included in any value.", "lab_check": "This missed its check. In 14 cases in glasses of metals alone, changes between guests in the main method's mean activation over the host's own atom were set against those in measured activation energies of diffusion (Hahn et al., 1987; Dörner and Mehrer, 1991; Sharma et al., 1994; Faupel et al., 2003). They were off by a mean of 0.28 eV, or 99% of their measured size, and 3 of the 6 over 0.3 eV had the right sign. No barrier, binding, substitution energy or vacancy's energy was checked by itself.", "known_errors": "Sites differ, and one guest's barriers in one host scatter by a median 60% of their mean. A missed path leaves a barrier too high. Twice as many bowed paths from another seed moved 48 barriers by a mean of 0.000 eV (0.0% of their mean size). Going from the one k-point to the mesh moved 1309 barriers of voids and vacancies by a mean of 0.05 eV (5% of their mean size), and a 3×3×3 mesh then moved 16 voids' barriers by a mean of 0.02 eV (1% of their mean size). VASP's r²SCAN, on the same structures, differed from 23 barriers by a mean of 0.005 eV (0.5% of their mean size). The test of a top's order left 13 voids' barriers unchanged, 12 of them in metallic glasses. Three more, in trial cells of nitrides, gave no comparison, as the repeat found a lower start. No larger cell was tried.", "the_host": {"cells": "3 periodic cells with no surface, chosen from four or five for a low energy and no strong Bragg peak, though so small a cell can be partly ordered or demixed. Learned potentials quenched them from the melt (NEP89, under 1 GPa, at about 1, 20 and 30 K/ps). The learned PET-MAD-S 1.6 annealed each briefly and kept whichever of 380 or more local disturbances, swaps of unlike atoms among them, lowered it, and r²SCAN relaxed it to about zero stress. Such a glass can still settle further, and a deposited film can be more porous, less pure or crystalline.", "atoms_in_a_cell": {"Ni": 50, "Zr": 50}, "in_r²SCAN_without_spin": {"density_g_cm3": 7.52, "one_cell's_rough_bulk_modulus_GPa": 140, "states_at_the_Fermi_level_per_eV_and_atom": 0.84, "mean_Bader_charges_e": {"Ni": -1.28, "Zr": 1.28}}}, "over_the_hops": {"on_Ni_sites": {"substitution_energy_eV": {"count": 2, "mean": {"r²SCAN": 1.02, "PBEsol": 1.1, "RPBE": 1.23}, "r²SCAN's_range": [0.94, 1.09], "r²SCAN's_standard_error": 0.08, "methods'_agreement_beyond_0.05_eV": {"on_each_member's_sign": {"agree": 2, "disagree": 0}, "on_each_pair's_order": {"agree": 1, "disagree": 0}}}, "binding_to_the_vacancy_eV": {"count": 1, "mean": {"r²SCAN": 0.22, "PBEsol": 0.18, "RPBE": 0.19}, "methods'_agreement_beyond_0.05_eV": {"on_each_member's_sign": {"agree": 1, "disagree": 0}}}, "barrier_eV": {"count": 1, "mean": {"r²SCAN": 0.33, "PBEsol": 0.35, "RPBE": 0.32}, "methods'_agreement_beyond_0.05_eV": {"on_each_member's_sign": {"agree": 1, "disagree": 0}}}, "activation_over_the_host's_own_atom_eV": {"count": 1, "mean": {"r²SCAN": -0.49, "PBEsol": -0.41, "RPBE": -0.44}, "methods'_agreement_beyond_0.05_eV": {"on_each_member's_sign": {"agree": 1, "disagree": 0}}}}, "on_Zr_sites": {"substitution_energy_eV": {"count": 2, "mean": {"r²SCAN": -0.23, "PBEsol": -0.14, "RPBE": 0.0}, "r²SCAN's_range": [-0.35, -0.12], "r²SCAN's_standard_error": 0.12, "methods'_agreement_beyond_0.05_eV": {"on_each_member's_sign": {"agree": 1, "disagree": 1}, "on_each_pair's_order": {"agree": 1, "disagree": 0}}}, "binding_to_the_vacancy_eV": {"count": 2, "mean": {"r²SCAN": -0.03, "PBEsol": 0.01, "RPBE": 0.04}, "r²SCAN's_range": [-0.08, 0.03], "r²SCAN's_standard_error": 0.05, "methods'_agreement_beyond_0.05_eV": {"on_each_member's_sign": {"agree": 0, "disagree": 0, "too_close_to_tell": 2}, "on_each_pair's_order": {"agree": 1, "disagree": 0}}}, "barrier_eV": {"count": 2, "mean": {"r²SCAN": 0.2, "PBEsol": 0.25, "RPBE": 0.23}, "r²SCAN's_range": [0.15, 0.26], "r²SCAN's_standard_error": 0.06, "methods'_agreement_beyond_0.05_eV": {"on_each_member's_sign": {"agree": 2, "disagree": 0}, "on_each_pair's_order": {"agree": 0, "disagree": 0, "too_close_to_tell": 1}}}, "activation_over_the_host's_own_atom_eV": {"count": 2, "mean": {"r²SCAN": 0.08, "PBEsol": 0.06, "RPBE": 0.02}, "r²SCAN's_range": [0.08, 0.09], "r²SCAN's_standard_error": 0.0, "methods'_agreement_beyond_0.05_eV": {"on_each_member's_sign": {"agree": 0, "disagree": 0, "too_close_to_tell": 2}, "on_each_pair's_order": {"agree": 0, "disagree": 0, "too_close_to_tell": 1}}}}}, "hops": [{"hop": 1, "cell": 1, "between_sites_of": "Ni", "no_barrier": "From both sites the guest relaxed to within 1 Å of one place, so it makes no hop between them.", "no_binding": "The guest's places with and without the vacancy are 1.8 Å apart, so the difference between two sites would count as binding.", "doubts": ["At the start, the guest lies over 1 Å from its place in the hop of the host's own atom."], "substitution_energy_eV": {"r²SCAN": 0.94, "PBEsol": 1.06, "RPBE": 1.18}, "barrier_of_the_host's_own_atom_eV": {"r²SCAN": 0.18, "PBEsol": 0.24, "RPBE": 0.22}, "vacancy's_formation_energy_with_no_guest_eV": {"r²SCAN": 1.71, "PBEsol": 1.78, "RPBE": 1.68}, "in_r²SCAN": {"with_no_vacancy": {"distance_from_the_site_Å": 0.1, "neighbours": {"Ni": {"count": 2, "shortest_Å": 2.53, "mean_Å": 2.6}, "Zr": {"count": 8, "shortest_Å": 2.8, "mean_Å": 3.02}}, "charge_e": -1.08, "volume_Å³": 24.5, "moment_μB": 0.0}, "at_the_start": {"neighbours": {"Ni": {"count": 2, "shortest_Å": 2.76, "mean_Å": 2.8}, "Zr": {"count": 8, "shortest_Å": 2.93, "mean_Å": 3.11}}, "charge_e": -0.98, "volume_Å³": 26.7, "moment_μB": 0.0, "atoms_near": "Ni 0.44 2.32 1.42; Ni -0.29 -2.63 1.03; Zr -0.43 -2.36 -1.69; Zr -0.05 -0.75 2.85; Zr 2.39 1.77 -0.14; Zr -2.14 1.74 1.17; Zr 0.61 0.58 -2.88; Zr -2.45 0.49 -2.10; Zr -3.01 -1.15 0.65; Ni 2.22 0.74 2.39; Zr -0.28 3.31 -1.07"}}}, {"hop": 2, "cell": 1, "between_sites_of": "Zr", "barrier_eV": {"r²SCAN": 0.26, "PBEsol": 0.32, "RPBE": 0.25}, "end_over_start_eV": {"r²SCAN": -0.44, "PBEsol": -0.49, "RPBE": -0.47}, "substitution_energy_eV": {"r²SCAN": -0.35, "PBEsol": -0.29, "RPBE": -0.12}, "binding_to_the_vacancy_eV": {"r²SCAN": 0.03, "PBEsol": 0.1, "RPBE": 0.11}, "activation_over_the_host's_own_atom_eV": {"r²SCAN": 0.08, "PBEsol": 0.06, "RPBE": -0.04}, "barrier_of_the_host's_own_atom_eV": {"r²SCAN": 0.15, "PBEsol": 0.15, "RPBE": 0.18}, "vacancy's_formation_energy_with_no_guest_eV": {"r²SCAN": 2.95, "PBEsol": 3.17, "RPBE": 2.8}, "log10_of_the_hop's_rate_per_s": {"100 °C": {"r²SCAN": 9.4, "PBEsol": 8.6, "RPBE": 9.5, "spread": 0.9}, "400 °C": {"r²SCAN": 11.2, "PBEsol": 10.8, "RPBE": 11.3, "spread": 0.5}}, "in_r²SCAN": {"with_no_vacancy": {"distance_from_the_site_Å": 0.0, "neighbours": {"Ni": {"count": 5, "shortest_Å": 2.58, "mean_Å": 2.75}, "Zr": {"count": 8, "shortest_Å": 3.08, "mean_Å": 3.22}}, "charge_e": -0.24, "volume_Å³": 21.1, "moment_μB": 0.0}, "at_the_start": {"neighbours": {"Ni": {"count": 5, "shortest_Å": 2.56, "mean_Å": 2.73}, "Zr": {"count": 7, "shortest_Å": 3.02, "mean_Å": 3.21}}, "charge_e": -0.15, "volume_Å³": 22.2, "moment_μB": 0.0, "atoms_near": "Ni 2.33 0.42 0.98; Ni -2.53 0.09 -0.47; Ni 1.14 2.30 -0.70; Ni 0.89 -1.94 -1.82; Zr -1.70 -2.07 -1.39; Ni -0.02 -3.03 0.49; Zr -1.56 2.62 -0.41; Zr 2.61 0.23 -1.85; Zr -1.90 -1.90 1.75; Zr 2.38 -2.11 0.46; Zr 0.85 -0.24 3.23; Zr 1.00 2.71 1.82; Ni -1.65 2.10 2.15"}, "at_the_top": {"neighbours": {"Ni": {"count": 4, "shortest_Å": 2.52, "mean_Å": 2.66}, "Zr": {"count": 4, "shortest_Å": 2.96, "mean_Å": 3.11}}, "charge_e": -0.11, "volume_Å³": 24.0, "moment_μB": 0.0, "atoms_near": "Ni 1.28 2.10 0.52; Ni -2.41 -0.23 0.76; Ni 1.00 -2.27 -0.73; Zr 2.85 -0.05 -0.80; Zr -1.65 -2.46 -0.15; Ni 2.26 0.14 1.98; Zr -1.51 2.45 0.96; Zr -2.75 1.19 -1.78"}, "moving_most_across_the_top": "the guest", "at_the_end": {"neighbours": {"Ni": {"count": 4, "shortest_Å": 2.66, "mean_Å": 2.84}, "Zr": {"count": 7, "shortest_Å": 3.15, "mean_Å": 3.3}}, "charge_e": -0.17, "volume_Å³": 23.4, "moment_μB": 0.0}, "jump_Å": 2.87, "neighbours_left_behind": 7, "other_atoms_that_moved_over_1_Å": [], "band": [[0.0, 0.0], [0.2, 0.04], [0.8, 0.21], [1.2, 0.28], [1.8, 0.11], [2.4, -0.24], [2.7, -0.39], [2.9, -0.45]], "moved_with_spin": false, "rise_in_the_cell's_pressure_from_start_to_top_GPa": 0.09, "estimated_change_at_a_relaxed_volume_eV": {"barrier": 0.0}}}, {"hop": 3, "cell": 2, "between_sites_of": "Zr", "barrier_eV": {"r²SCAN": 0.15, "PBEsol": 0.18, "RPBE": 0.21}, "end_over_start_eV": {"r²SCAN": -0.24, "PBEsol": -0.2, "RPBE": -0.13}, "substitution_energy_eV": {"r²SCAN": -0.12, "PBEsol": 0.0, "RPBE": 0.12}, "binding_to_the_vacancy_eV": {"r²SCAN": -0.08, "PBEsol": -0.07, "RPBE": -0.03}, "activation_over_the_host's_own_atom_eV": {"r²SCAN": 0.09, "PBEsol": 0.05, "RPBE": 0.08}, "barrier_of_the_host's_own_atom_eV": {"r²SCAN": 0.14, "PBEsol": 0.2, "RPBE": 0.16}, "vacancy's_formation_energy_with_no_guest_eV": {"r²SCAN": 1.67, "PBEsol": 1.68, "RPBE": 1.5}, "log10_of_the_hop's_rate_per_s": {"100 °C": {"r²SCAN": 10.9, "PBEsol": 10.5, "RPBE": 10.1, "spread": 0.8}, "400 °C": {"r²SCAN": 12.1, "PBEsol": 11.8, "RPBE": 11.6, "spread": 0.5}}, "in_r²SCAN": {"with_no_vacancy": {"distance_from_the_site_Å": 0.1, "neighbours": {"Ni": {"count": 6, "shortest_Å": 2.63, "mean_Å": 2.74}, "Zr": {"count": 6, "shortest_Å": 2.92, "mean_Å": 3.07}}, "charge_e": -0.32, "volume_Å³": 20.1, "moment_μB": 0.0}, "at_the_start": {"neighbours": {"Ni": {"count": 5, "shortest_Å": 2.54, "mean_Å": 2.71}, "Zr": {"count": 5, "shortest_Å": 2.88, "mean_Å": 3.04}}, "charge_e": -0.24, "volume_Å³": 20.8, "moment_μB": 0.0, "atoms_near": "Ni 0.83 -1.87 1.50; Ni 0.54 2.06 -1.67; Ni 2.04 0.47 1.72; Ni -1.47 -2.31 -0.58; Ni 2.54 0.76 -0.89; Zr 0.68 2.55 1.16; Zr -1.72 -0.07 -2.45; Zr 1.00 -2.30 -1.64; Zr -2.92 -0.54 0.73; Ni -1.79 1.54 2.14; Ni 1.00 -0.07 -3.05; Zr -2.20 2.41 -0.27"}, "at_the_top": {"neighbours": {"Ni": {"count": 4, "shortest_Å": 2.45, "mean_Å": 2.61}, "Zr": {"count": 7, "shortest_Å": 2.88, "mean_Å": 3.29}}, "charge_e": -0.11, "volume_Å³": 21.5, "moment_μB": 0.0, "atoms_near": "Ni 1.45 -1.88 0.58; Ni -1.52 1.76 1.23; Ni 2.48 0.54 0.71; Ni -1.16 -1.97 -1.50; Zr -2.85 -0.25 -0.33; Zr 1.23 2.65 -0.04; Zr -0.98 0.37 -3.10; Ni 2.65 0.64 -1.92; Zr 1.39 -1.90 -2.36; Zr -1.82 2.68 -1.13; Zr -0.37 -3.56 0.31"}, "moving_most_across_the_top": "the guest", "at_the_end": {"neighbours": {"Ni": {"count": 5, "shortest_Å": 2.46, "mean_Å": 2.67}, "Zr": {"count": 6, "shortest_Å": 2.95, "mean_Å": 3.18}}, "charge_e": -0.16, "volume_Å³": 21.2, "moment_μB": 0.0}, "jump_Å": 2.47, "neighbours_left_behind": 6, "other_atoms_that_moved_over_1_Å": [], "band": [[0.0, 0.0], [0.2, 0.02], [0.5, 0.06], [0.8, 0.16], [1.1, 0.19], [1.4, 0.15], [2.1, -0.11], [2.5, -0.19]], "moved_with_spin": false, "rise_in_the_cell's_pressure_from_start_to_top_GPa": 0.16, "estimated_change_at_a_relaxed_volume_eV": {"barrier": 0.02}}}, {"hop": 4, "cell": 3, "between_sites_of": "Ni", "barrier_eV": {"r²SCAN": 0.33, "PBEsol": 0.35, "RPBE": 0.32}, "end_over_start_eV": {"r²SCAN": -0.36, "PBEsol": -0.19, "RPBE": -0.18}, "substitution_energy_eV": {"r²SCAN": 1.09, "PBEsol": 1.13, "RPBE": 1.27}, "binding_to_the_vacancy_eV": {"r²SCAN": 0.22, "PBEsol": 0.18, "RPBE": 0.19}, "activation_over_the_host's_own_atom_eV": {"r²SCAN": -0.49, "PBEsol": -0.41, "RPBE": -0.44}, "barrier_of_the_host's_own_atom_eV": {"r²SCAN": 0.6, "PBEsol": 0.59, "RPBE": 0.57}, "vacancy's_formation_energy_with_no_guest_eV": {"r²SCAN": 1.24, "PBEsol": 1.26, "RPBE": 1.25}, "log10_of_the_hop's_rate_per_s": {"100 °C": {"r²SCAN": 8.5, "PBEsol": 8.2, "RPBE": 8.6, "spread": 0.4}, "400 °C": {"r²SCAN": 10.7, "PBEsol": 10.5, "RPBE": 10.7, "spread": 0.2}}, "host_settled_by_eV": {"r²SCAN": 0.12}, "in_r²SCAN": {"with_no_vacancy": {"distance_from_the_site_Å": 0.3, "neighbours": {"Ni": {"count": 2, "shortest_Å": 2.75, "mean_Å": 2.76}, "Zr": {"count": 8, "shortest_Å": 2.81, "mean_Å": 2.95}}, "charge_e": -1.24, "volume_Å³": 25.0, "moment_μB": 0.0}, "at_the_start": {"neighbours": {"Ni": {"count": 1, "shortest_Å": 2.81, "mean_Å": 2.81}, "Zr": {"count": 8, "shortest_Å": 2.87, "mean_Å": 2.98}}, "charge_e": -1.42, "volume_Å³": 28.2, "moment_μB": 0.0, "atoms_near": "Ni -0.18 2.67 0.86; Zr 0.64 -2.64 -0.92; Zr 2.17 1.09 -1.54; Zr 1.90 1.16 1.82; Zr -2.08 1.17 1.65; Zr -2.72 -0.94 -0.81; Zr -1.31 -2.05 1.76; Zr -1.01 2.26 -1.82; Zr 0.05 -0.51 -3.21"}, "at_the_top": {"neighbours": {"Zr": {"count": 9, "shortest_Å": 2.79, "mean_Å": 3.1}}, "charge_e": -1.28, "volume_Å³": 28.9, "moment_μB": 0.0, "atoms_near": "Zr 1.19 2.44 0.62; Zr -0.32 -1.52 -2.41; Zr -2.64 -1.15 0.52; Zr 0.92 -1.27 2.52; Zr -2.54 1.92 0.13; Zr 0.91 1.89 -2.42; Zr 2.87 -0.46 -1.42; Zr -1.55 0.71 2.90; Zr -0.33 -3.34 0.31; Ni 1.30 1.31 2.92; Ni 3.16 0.21 1.64"}, "moving_most_across_the_top": "the guest", "at_the_end": {"neighbours": {"Ni": {"count": 3, "shortest_Å": 2.81, "mean_Å": 2.84}, "Zr": {"count": 8, "shortest_Å": 2.9, "mean_Å": 3.08}}, "charge_e": -0.99, "volume_Å³": 25.2, "moment_μB": 0.0}, "jump_Å": 3.25, "neighbours_left_behind": 5, "other_atoms_that_moved_over_1_Å": [], "band": [[0.0, 0.0], [0.2, 0.05], [0.6, 0.09], [1.2, 0.2], [1.7, 0.31], [2.2, 0.24], [2.5, 0.26], [2.9, 0.02], [3.1, -0.12], [3.2, -0.19]], "moved_with_spin": false, "rise_in_the_cell's_pressure_from_start_to_top_GPa": 0.18, "estimated_change_at_a_relaxed_volume_eV": {"barrier": -0.01}}}], "run_times": ["r²SCAN relaxations and elastic bands in our DFT code, for a hop into a vacancy, 3 runs (99 atoms): 35 to 52 s each on one H200.", "searches for lower electronic states, and single points in r²SCAN, PBEsol and RPBE, in our DFT code, 7 runs (99 to 100 atoms): 38 to 144 s each on one H200.", "a search for paths on the learned potential PET-MAD-S 1.6, 4 runs (99 atoms): 80 to 656 s each on 4 vCPUs (AMD EPYC, Intel Xeon).", "r²SCAN relaxations and elastic bands in our DFT code, for a hop into a vacancy, 5 runs (99 atoms): 25 to 47 s each on one H100.", "searches for lower electronic states, and single points in r²SCAN, PBEsol and RPBE, in our DFT code, 9 runs (99 to 100 atoms): 47 to 158 s each on one H100.", "r²SCAN relaxations in our DFT code, of a guest on the host's site, 4 runs (100 atoms): 172 to 377 s each on 8 vCPUs (AMD EPYC 9755, Intel Xeon 6975P-C).", "r²SCAN relaxation of an element's crystal in our DFT code, 3 runs (1 to 2 atoms): 7 to 19 s each on 8 vCPUs (AMD EPYC).", "PBEsol relaxation of an element's crystal in our DFT code, 3 runs (1 to 2 atoms): 7 to 16 s each on 8 vCPUs (AMD EPYC).", "RPBE relaxation of an element's crystal in our DFT code, 3 runs (1 to 2 atoms): 8 to 20 s each on 8 vCPUs (AMD EPYC)."]}